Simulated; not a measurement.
{"formula": "Hf3CoIrCuAl3", "space_group": "P-6", "property": "electric field gradients and quadrupole couplings", "method": {"name": "r²SCAN", "program": "dft", "known_error": "These runs use the DFT code's usual PAW data, as the ground state did."}, "notes": ["The gradients are for atoms at rest. Vzz is the tensor's principal value of largest size. A coupling is the size of eQVzz/h, for the isotope's tabulated quadrupole moment Q (Stone, IAEA, INDC(NDS)-0833, 2021).", "Spin–orbit coupling is left out, which can move the gradients at and beside Hf and Ir. In our tests it moved some heavy elements' by next to nothing, and Bi's in Bi₂Se₃ by over half.", "The gradients are those of the magnetic state, whose order, uneven filling of the orbitals or slight distortion can give a site a gradient or an asymmetry that the structure's symmetry forbids. Where it makes a site's atoms differ, the largest is given. An NQR line leaves out the hyperfine field of that order, which would split it.", "The remaining notes are on the crystal's structure and ground state.", "r²SCAN puts the magnetic metals Cr, Fe and Co too low in energy beside many of their compounds, so one that has been made can seem unstable, most of all where that element is among its competing phases.", "r²SCAN can give a metal moments that are too large, or that the real one lacks, and can choose the wrong order."], "caution": "Some of these results are doubtful; see the notes after them.", "structure": {"cell": {"a": 7.116, "c": 3.306}, "sites": [["Hf", "3j", 0.0637, 0.3219, 0], ["Co", "1b", 0, 0, 0.5], ["Ir", "1d", "1/3", "2/3", 0.5], ["Cu", "1e", "2/3", "1/3", 0], ["Al", "3k", 0.408, 0.3335, 0.5]], "relaxed_in": "r²SCAN", "starting_structure": "a calculated one from the Open Quantum Materials Database"}, "values": {"sites": {"Hf": {"Vzz_1e21_V_per_m2": 19.4, "asymmetry": 0.07, "isotope": "177Hf", "quadrupole_coupling_size_MHz": 1582, "highest_NQR_line_MHz": 339}, "Co": {"Vzz_1e21_V_per_m2": 8.59, "asymmetry": 0.0, "isotope": "59Co", "quadrupole_coupling_size_MHz": 87.3, "highest_NQR_line_MHz": 18.7}, "Ir": {"Vzz_1e21_V_per_m2": 42.0, "asymmetry": 0.0, "Vzz_axis": "along c", "isotope": "191Ir", "quadrupole_coupling_size_MHz": 828, "highest_NQR_line_MHz": 414}, "Cu": {"Vzz_1e21_V_per_m2": 4.07, "asymmetry": 0.0, "isotope": "63Cu", "quadrupole_coupling_size_MHz": 21.7, "highest_NQR_line_MHz": 10.8}, "Al": {"Vzz_1e21_V_per_m2": 1.67, "asymmetry": 0.85, "isotope": "27Al", "quadrupole_coupling_size_MHz": 5.93, "highest_NQR_line_MHz": 1.61}}}, "ground_state": {"method": "r²SCAN", "program": "dft", "energy_above_hull_meV_per_atom": 3, "magnetic_order": "ferromagnetic", "kind_of_order_is_decided_in_this_method": false}, "notes_on_the_results": {"notes": ["By Löwdin's projections in the DFT code, Ir's d orbitals hold 8.00 electrons, and dxy + dx²−y² − (dxz + dyz)/2 − dz² is +0.05, with z along the axis of Vzz. These counts move charge from anions to cations, so they compare only between sites with like neighbours, and to about 0.03 electron. A positive imbalance makes Vzz more positive, but uneven p orbitals, which aren't counted, often outweigh it.", "The gradient at Ir is less sure than the known error says.", "At Hf, Co, Cu and Al, a coarser mesh of k-points may change the gradient by up to a quarter, or by 0.04 × 10²¹ V/m² where it is small.", "Where the asymmetry is near 1, Vzz's sign and axis say little.", "The remaining notes are on the crystal's structure and ground state.", "The magnetic order is undecided, since the lowest states are too close to rank with confidence."]}, "run_times": {"this_property": ["r²SCAN single point with electric field gradients (9 atoms, 3,600 k-points, spin-polarised): 3.8 min on 16 vCPUs (Intel Xeon).", "r²SCAN single point with electric field gradients on a coarser k-mesh as a check (9 atoms, 1,539 k-points, spin-polarised): 2.8 min on 16 vCPUs (Intel Xeon).", "r²SCAN single point (9 atoms, 768 k-points, spin-polarised): 51 s on 16 vCPUs (AMD EPYC).", "Together these used 2.0 vCPU-hours."]}}